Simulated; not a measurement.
{"fragment": "CH3CH(CH3)NCHCH3", "formula": "C5H11N", "face": "θ-CuAl₂(001)", "about": "Part of a network of reactions for the thermal atomic layer deposition of CuAl2 on itself. The slab was cut from the crystal at rev-vdW-DF2's lattice (a = 6.044, c = 4.870 Å), and is 7.1 Å thick, with its lowest 55% of atoms held and Al outermost. In rev-vdW-DF2 it had the lowest surface energy of 29 endings of 9 low-index faces that aren't polar, each in its smallest cell, at chemical potentials midway between those of the film's equilibria with its two neighbouring solids. In rev-vdW-DF2's tests of this slab with Cl, CO and an adatom, a finer k-mesh than the energies' moved an energy of adsorption by up to 0.07 eV (5.8%), a wider cell (where the site was the same) by 0.02 eV (1.8%), and more held layers by 0.10 eV (8.0%), where the percentages are of those energies' mean size. The film is taken to be this form of the crystal, though it may grow in another, or be amorphous.", "method": "Plane-wave PAW DFT. rev-vdW-DF2 made the structures and vibrations, from starts that learned potentials proposed, and r²SCAN+rVV10, optB88-vdW and RPBE are single points on those structures. optB88-vdW is close kin to rev-vdW-DF2, so their agreement shows little, and RPBE has no dispersion, so it binds large fragments too weakly. A star marks what is adsorbed. Each fragment is alone in its cell on a clean face, where a film that grows is crowded and rough. Energies are electronic, with no zero-point energy unless they say so. The slab is Al64Cu24, with its lowest 48 atoms held, in a cell of 1.46 nm² by 25 Å, with a dipole correction. Its k-mesh is 3×3 for structures and 3×3 for energies, which are extrapolated from a Gaussian smearing of 0.2 eV. Each energy had a search for lower electronic states. rev-vdW-DF2's also tested for a magnet, and the other methods have spin only where it found one. Free molecules and solids were relaxed in rev-vdW-DF2 too, in cells and meshes of their own, and each method has one cutoff for them and the slab. Atoms count as bonded within 1.22 times the sum of their covalent radii plus 0.1 Å, and hollows of different stacking aren't told apart. Wavenumbers are with the slab held still, so by the reduced mass the stretch of a bond to one of its atoms is too low, by up to about half where that atom is much the lighter.", "search": "The learned potential PET-MAD relaxed 112 starts, which were made by docking it at random sites. It then tried 96 changes to the lowest. Another learned potential relaxed 144 more starts. DFT relaxed 3 of the proposed structures.", "known_errors": ["Against 9 binding energies of H, O and small molecules on Ru, Rh and Ir, derived from measurements, the mean absolute error was 0.33 eV (29% of the mean size) in rev-vdW-DF2, 0.49 (43%) in r²SCAN+rVV10, 0.33 (29%) in optB88-vdW and 0.29 (25%) in RPBE. In rev-vdW-DF2, all of them were too strong. RPBE's error is mostly that of NH₃ and two alkanes, which it binds too weakly or not at all. In rev-vdW-DF2, 7 differences between them of over 0.2 eV (0.61 on average) were 25% off, and 100% had the right sign. So rev-vdW-DF2 missed our pass mark (0.2 eV and 25%, with differences under 50% off and 85% right in sign). Trends between faces are barely tested. No measured case had a halogen, a precursor or a large ligand, or was on Mo or a compound.", "A random 75 early fragments were searched again, about three times as hard and from another seed. In rev-vdW-DF2 that found a state over 0.1 eV lower (3% of a mean formation energy) in 6 of them, by at most 0.8 eV. The larger ones among them had had about 50 to 65 starts on PET-MAD, where later ones have 112."], "adsorption_energy_eV": {"reaction": "CH3CH(CH3)NCHCH3(g) → CH3CH(CH3)NCHCH3*", "rev-vdW-DF2": -2.15, "r²SCAN+rVV10": -2.39, "optB88-vdW": -2.25, "RPBE": -0.86, "range": "1.53 eV, 80% of their mean size (0.24 eV without RPBE)", "signs": "agree"}, "formation_energy_eV": {"reaction": "5 CH4(g) + NH3(g) → CH3CH(CH3)NCHCH3* + 6 H2(g)", "rev-vdW-DF2": 2.37, "r²SCAN+rVV10": 2.73, "optB88-vdW": 2.22, "RPBE": 4.38, "range": "2.16 eV, 74% of their mean size (0.51 eV without RPBE)", "signs": "agree"}, "desorption": {"about": "Whole, by detailed balance with an ideal gas, assuming that every collision sticks with no barrier, on 15 sites a nm². It may react sooner. The adsorbate's atoms vibrate harmonically on a rigid slab, with imaginary modes and those under 50 cm⁻¹ raised to that, which understates the entropy of what is loosely bound.", "°C": [200, 300, 400], "rev-vdW-DF2_zero_point_change_on_adsorbing_eV": 0.03, "free_energy_of_adsorption_at_10_Pa_eV": {"rev-vdW-DF2": [-0.69, -0.39, -0.09], "r²SCAN+rVV10": [-0.93, -0.63, -0.33], "optB88-vdW": [-0.79, -0.49, -0.19], "RPBE": [0.61, 0.91, 1.2]}, "log10_rate_constant_per_s": {"rev-vdW-DF2": [-3.4, 0.5, 3.2], "r²SCAN+rVV10": [-5.9, -1.6, 1.4], "optB88-vdW": [-4.5, -0.4, 2.4], "RPBE": [10.4, 11.9, 12.9], "range": [16.3, 13.5, 11.5], "range_without_RPBE": [2.5, 2.1, 1.8]}}, "in_rev-vdW-DF2": {"bonded": "C to 1 Al; N to 2 Al", "bonds_to_the_slab_Å": {"C5–Al(s)": [2.04], "N7–Al(s)": [1.99, 2.01]}, "own_bonds_Å": {"C1–C5": 1.53, "C5–N7": 1.51, "N7–C8": 1.51, "C8–C10": 1.53, "C8–C14": 1.52}, "bader_charge_e": -1.63, "bader_charges_e": {"C1": 0.01, "C5": -0.32, "N7": -1.52, "C8": 0.29, "C10": 0.01, "C14": 0.02}, "work_function_eV": {"clean": 4.06, "with_it": 3.68}, "largest_move_of_a_slab_atom_Å": 0.3, "wavenumbers_cm-1": "75 87 103 109 183 200 220 227 248 261 307 377 402 465 551 638 749 833 892 908 922 925 1000 1058 1089 1113 1134 1156 1281 1297 1313 1349 1351 1368 1417 1421 1430 1440 1445 1455 2749 2884 2906 2925 2928 2964 2969 2988 2994 3014 3039", "poses_and_their_eV_above_it_on_the_structures_mesh": [["C to 1 Al; N to 2 Al", 0.0], ["C to 1 Al; N to 2 Al", 0.22], ["C to 1 Al; N to 2 Al", 0.24]], "structure_Å": "C1 0.00 0.00 2.90; H2 -0.76 -0.78 3.08; H3 0.42 0.26 3.88; H4 -0.53 0.89 2.51; C5 1.03 -0.51 1.90; H6 1.61 -1.33 2.37; N7 2.01 0.53 1.39; C8 2.87 1.21 2.42; H9 3.71 1.65 1.83; C10 2.20 2.38 3.14; H11 1.45 2.05 3.87; H12 2.97 2.96 3.69; H13 1.72 3.07 2.43; C14 3.52 0.22 3.39; H15 2.78 -0.23 4.07; H16 4.27 0.74 4.00; H17 4.03 -0.59 2.85; Al(s) 0.16 -1.37 0.26; Al(s) 3.11 -0.36 -0.04; Al(s) 1.10 1.66 0.03"}, "run_times": ["a search for a fragment's poses with the learned potential PET-MAD (105 atoms): 703 s on 16 vCPUs (Intel Xeon).", "relaxations with a learned potential, and not DFT (105 atoms): 30 s on one shared H100.", "rev-vdW-DF2 relaxation of a slab, 4 runs (88 to 105 atoms): 45 to 424 s each on 16 vCPUs (AMD EPYC, Intel Xeon).", "rev-vdW-DF2 single point on a slab, with a search for lower electronic states, 3 runs (88 to 105 atoms): 29 to 379 s each on 16 vCPUs (AMD EPYC).", "r²SCAN+rVV10 single point on a slab, with a search for lower electronic states, 2 runs (88 to 105 atoms): 112 to 132 s each on 16 vCPUs (AMD EPYC).", "optB88-vdW single point on a slab, with a search for lower electronic states, 2 runs (88 to 105 atoms): 32 to 216 s each on 16 vCPUs (AMD EPYC, Intel Xeon).", "RPBE single point on a slab, with a search for lower electronic states, 2 runs (88 to 105 atoms): 34 s each on 16 vCPUs (AMD EPYC).", "rev-vdW-DF2 force constants of an adsorbate by finite differences in the DFT code, 3 runs (105 atoms): 882 to 2,874 s each on 16 vCPUs (AMD EPYC, Intel Xeon)."]}